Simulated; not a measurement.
{"material": "amorphous SiO₂/largely crystalline HfO₂ with an oxide layer of 75% Ge and 25% Th", "family": "dipole layers between amorphous silica and largely crystalline hafnia", "design": {"dopant": "Ge", "codopant": "Th", "share": 25}, "added_cations_1e14_per_cm2": {"Ge": 5.44, "Th": 1.81}, "method": "Learned potentials made this structure. NEP89 quenched the two films, and PET-MAD relaxed them, and then, with every mass set to 25 u, melted the middle of the stack at 5000 K, held it at 3200 K for 4.5 ps, cooled it to 1400 K in 9 ps and then to 100 K, and relaxed it. r²SCAN at 500 eV (PAW, Γ point, dipole correction) then relaxed it for up to 12 steps, towards 0.12 eV/Å. Atoms tagged 0 stayed where the potentials put them, and those tagged 2 moved as one body. The undoped stacks' and crystalline oxides' values were calculated beforehand in the DFT code, with the same PAW files. A threshold shift is the vacuum step of a blank, which is the same stack with a layer of HfO₂, less this stack's.", "check_against_measurements": "This method missed its check: for six elements, differences between mean shifts were 0.32 V off, where 0.25 was allowed and predicting no change gives 0.44. That supports a large change's direction, and not its size. The other quantities are unchecked. No measured shift was compared for Ge. No measured shift was compared for Th.", "limits": "There is no silicon channel, gate metal or fixed charge, and the layer was put at the interface by hand. The potentials have no explicit long-range electrostatics. PET-MAD's energies favour large dipoles more than r²SCAN's do, so it probably exaggerates differences between layers. The slab's free faces can set its gap. The melt's height is fixed by an assumed volume for each oxide, which the added thickness mostly repeats.", "note": "This is one small glass. Its step scatters from glass to glass by 0.6 to 1.2 V, depending on the layer, so only the mean of many is a prediction. A state's shares are as the DFT code divides it among the atoms, and another division would give other shares.", "zero_of_the_shifts": "The blank only adds HfO₂ to HfO₂, which should shift nothing, yet its vacuum step lies 0.26 ± 0.05 V from that of the stack with no layer, for an unknown cause. So the zero of these shifts is unsure by about that much, and those from the blank were mostly more negative than the measured ones. This layer's mean shift is negative from the blank and positive from the stack with no layer, so the calculation doesn't show which way it moves a threshold.", "threshold_shift_of_all_cells_V": {"mean": -0.106, "standard_error": 0.07, "cells": 124, "mean_from_the_stack_with_no_layer": 0.166}, "r2SCAN": {"vacuum_step_hafnia_less_silica_eV": -1.789, "slab_gap_eV": 3.322, "highest_filled_state_shares": {"O": 0.95, "Si": 0.02, "Hf": 0.01, "Ge": 0.01, "Th": 0.02}, "lowest_empty_state_shares": {"O": 0.39, "Si": 0.0, "Hf": 0.6, "Ge": 0.01, "Th": 0.0}, "threshold_shift_V": 0.112, "largest_force_left_eV_per_angstrom": 0.099, "dopants": {"Ge": {"effective_coordination_number": 4.05, "oxygen_bond_angstrom": 1.76, "share_of_its_oxygens_on_Si": 0.41, "share_of_its_oxygens_on_Hf": 0.45}, "Th": {"effective_coordination_number": 4.73, "oxygen_bond_angstrom": 2.275, "share_of_its_oxygens_on_Si": 0.4, "share_of_its_oxygens_on_Hf": 0.5}}, "Si_O_Si_bridges": 40, "oxygens_on_one_Si": 16, "O_O_bonds": 0}, "structure_from_the_learned_potentials": {"cell_angstrom": [10.5, 10.5, 29.0], "elements": "O O O O Si O O Si Si Si O O Si O O O O Si Si O O O O O Si Si O Si O O O O O Si Si Si O Si Si Si Si O O O O O O Si O O O O O O O O O O Si Si Si O O Si O O Si O O O Si O O O Hf O O Hf O O O Hf O O Hf O Hf Hf O O O O Hf Hf Hf O O O Hf Hf O O O O O O O Hf Hf Hf Hf O O Hf Hf O O O O Hf O O Hf Hf O Hf O Hf O O O Hf O O O O O O Hf O O O O O Ge O O O O O O O O O O O Th Ge Ge O O Th Ge Ge Ge O O O", "tags": "010010111110011101101110100110101000000001110010011010100001000001101110212112121222212221121112211222222211111112221111121121121212121222221211111111111111111111111111", "positions_angstrom": [[6.782, 2.084, 7.257], [7.018, 6.646, 10.2], [2.41, 1.189, 8.054], [6.141, 0.869, 5.017], [0.926, 8.307, 15.849], [6.708, 7.78, 6.286], [4.984, 7.854, 11.638], [9.214, 2.402, 10.832], [10.319, 4.722, 9.51], [7.696, 0.613, 12.478], [0.341, 4.39, 19.403], [4.824, 8.987, 5.138], [7.979, 6.825, 6.704], [2.942, 3.807, 11.871], [4.572, 6.278, 9.504], [2.965, 9.272, 12.743], [10.348, 5.186, 7.939], [2.747, 0.319, 9.43], [7.7, 7.926, 9.427], [9.706, 1.882, 7.66], [1.923, 1.151, 10.576], [9.091, 10.412, 12.788], [10.08, 6.013, 10.48], [5.014, 4.557, 7.454], [5.738, 10.176, 10.364], [10.426, 5.354, 6.324], [1.465, 5.712, 5.872], [4.063, 8.125, 13.004], [2.091, 9.372, 9.116], [2.702, 5.34, 8.15], [9.075, 3.683, 9.856], [10.083, 3.88, 5.767], [0.697, 9.122, 17.264], [9.359, 0.531, 8.494], [7.016, 2.098, 5.644], [4.957, 0.007, 5.745], [5.346, 5.989, 5.196], [6.513, 0.741, 8.114], [1.21, 9.049, 7.778], [5.143, 7.518, 5.805], [9.977, 2.309, 6.113], [6.391, 8.943, 9.486], [1.159, 3.869, 9.904], [10.444, 2.612, 11.904], [9.336, 6.486, 5.828], [7.905, 10.429, 8.133], [4.136, 10.365, 10.152], [2.366, 6.455, 7.023], [0.948, 1.643, 5.778], [6.497, 10.238, 11.781], [6.182, 1.079, 9.627], [7.331, 5.355, 6.893], [0.627, 8.111, 11.71], [8.602, 1.874, 5.304], [4.386, 3.674, 9.817], [1.222, 7.476, 7.568], [6.362, 3.542, 5.244], [3.753, 7.246, 6.668], [2.174, 0.802, 6.458], [5.498, 6.564, 10.798], [5.979, 4.816, 6.174], [10.334, 9.829, 8.053], [5.356, 10.391, 7.343], [4.13, 4.898, 8.771], [1.809, 9.721, 6.43], [3.416, 6.698, 13.416], [4.5, 3.878, 11.449], [3.577, 0.885, 5.638], [9.548, 1.001, 10.024], [5.313, 5.246, 11.742], [9.766, 7.385, 11.303], [8.545, 7.534, 8.023], [7.59, 5.572, 22.156], [9.238, 4.497, 17.02], [2.338, 6.692, 22.453], [2.494, 9.159, 19.445], [8.929, 5.167, 14.254], [9.34, 1.44, 22.454], [8.859, 10.474, 16.967], [7.588, 8.099, 21.964], [5.412, 7.867, 17.008], [4.088, 4.108, 23.553], [4.08, 2.851, 21.97], [5.838, 8.064, 23.916], [2.338, 1.443, 22.454], [9.295, 6.837, 20.342], [5.84, 6.69, 22.448], [4.087, 9.357, 23.551], [2.341, 5.258, 23.983], [9.449, 1.814, 15.359], [7.516, 7.614, 15.206], [0.585, 8.098, 21.967], [7.612, 8.014, 19.842], [0.256, 0.526, 16.397], [4.021, 2.77, 19.947], [5.841, 5.256, 23.976], [0.586, 2.849, 21.972], [4.789, 5.359, 15.943], [7.564, 1.313, 15.973], [5.839, 1.441, 22.453], [9.339, 2.813, 23.924], [2.336, 8.065, 23.922], [5.838, 0.005, 23.979], [2.339, 0.007, 23.98], [4.088, 0.326, 22.16], [7.588, 2.848, 21.968], [5.411, 4.007, 18.793], [9.186, 5.451, 18.723], [8.63, 0.391, 18.91], [0.68, 2.485, 19.788], [3.85, 7.841, 19.857], [4.232, 2.01, 14.8], [9.394, 1.626, 20.348], [0.588, 9.354, 23.551], [7.589, 9.353, 23.549], [9.339, 0.003, 23.981], [2.226, 6.74, 20.33], [7.026, 9.779, 19.277], [3.816, 6.326, 18.467], [3.063, 5.828, 15.134], [9.508, 9.275, 19.682], [7.589, 0.324, 22.162], [1.926, 5.413, 18.454], [5.599, 5.991, 17.594], [9.338, 8.062, 23.919], [0.688, 8.262, 19.597], [0.239, 1.359, 18.221], [7.59, 4.107, 23.549], [5.848, 1.872, 20.189], [9.338, 5.256, 23.978], [2.626, 3.58, 18.872], [0.589, 4.105, 23.556], [2.449, 1.565, 20.353], [5.838, 2.816, 23.921], [7.911, 2.04, 11.693], [0.589, 0.322, 22.161], [0.591, 5.571, 22.162], [2.337, 2.815, 23.926], [9.341, 6.69, 22.449], [4.08, 8.101, 21.966], [8.055, 4.144, 19.683], [4.088, 5.574, 22.161], [7.465, 1.968, 17.984], [0.392, 6.755, 18.327], [8.828, 6.89, 14.324], [0.824, 9.663, 14.864], [6.371, 10.258, 16.032], [5.306, 2.783, 12.345], [6.648, 3.067, 15.349], [1.974, 1.682, 13.005], [2.336, 7.554, 15.847], [8.83, 7.278, 12.632], [10.303, 7.256, 15.269], [6.926, 1.093, 13.865], [5.076, 8.593, 14.191], [1.573, 1.977, 15.778], [10.362, 3.961, 15.326], [5.73, 2.457, 14.006], [2.598, 2.437, 14.431], [2.19, 4.149, 14.308], [7.52, 6.61, 18.28], [0.917, 10.097, 12.51], [6.103, 8.62, 15.581], [6.854, 3.046, 19.237], [1.618, 2.802, 11.292], [5.782, 7.176, 20.258], [8.923, 8.424, 10.349], [1.666, 5.04, 16.578]]}, "structure_after_r2SCAN": {"cell_angstrom": [10.5, 10.5, 29.0], "elements": "O O O O Si O O Si Si Si O O Si O O O O Si Si O O O O O Si Si O Si O O O O O Si Si Si O Si Si Si Si O O O O O O Si O O O O O O O O O O Si Si Si O O Si O O Si O O O Si O O O Hf O O Hf O O O Hf O O Hf O Hf Hf O O O O Hf Hf Hf O O O Hf Hf O O O O O O O Hf Hf Hf Hf O O Hf Hf O O O O Hf O O Hf Hf O Hf O Hf O O O Hf O O O O O O Hf O O O O O Ge O O O O O O O O O O O Th Ge Ge O O Th Ge Ge Ge O O O", "tags": "010010111110011101101110100110101000000001110010011010100001000001101110212112121222212221121112211222222211111112221111121121121212121222221211111111111111111111111111", "positions_angstrom": [[6.782, 2.084, 7.257], [7.002, 6.64, 10.207], [2.41, 1.189, 8.054], [6.141, 0.869, 5.017], [0.746, 8.213, 15.881], [6.708, 7.78, 6.286], [4.928, 7.776, 11.672], [9.162, 2.389, 10.844], [10.28, 4.693, 9.504], [7.636, 0.59, 12.511], [0.063, 4.247, 19.466], [4.824, 8.987, 5.138], [7.979, 6.825, 6.704], [2.897, 3.76, 11.898], [4.578, 6.269, 9.501], [2.882, 9.156, 12.757], [10.348, 5.186, 7.939], [2.726, 0.321, 9.436], [7.684, 7.919, 9.43], [9.706, 1.882, 7.66], [1.879, 1.138, 10.571], [9.024, 10.379, 12.831], [10.014, 5.973, 10.48], [5.014, 4.557, 7.454], [5.721, 10.18, 10.357], [10.426, 5.354, 6.324], [1.465, 5.712, 5.872], [3.99, 8.019, 13.024], [2.085, 9.367, 9.119], [2.702, 5.34, 8.15], [9.028, 3.655, 9.844], [10.083, 3.88, 5.767], [0.448, 8.987, 17.3], [9.359, 0.531, 8.494], [7.016, 2.098, 5.644], [4.957, 0.007, 5.745], [5.346, 5.989, 5.196], [6.513, 0.741, 8.114], [1.21, 9.049, 7.778], [5.143, 7.518, 5.805], [9.977, 2.309, 6.113], [6.377, 8.942, 9.487], [1.123, 3.852, 9.911], [10.384, 2.64, 11.912], [9.336, 6.486, 5.828], [7.905, 10.429, 8.133], [4.118, 10.375, 10.162], [2.366, 6.455, 7.023], [0.948, 1.643, 5.778], [6.455, 10.221, 11.783], [6.172, 1.081, 9.624], [7.331, 5.355, 6.893], [0.522, 8.007, 11.839], [8.602, 1.874, 5.304], [4.33, 3.661, 9.816], [1.222, 7.476, 7.568], [6.362, 3.542, 5.244], [3.753, 7.246, 6.668], [2.174, 0.802, 6.458], [5.485, 6.524, 10.812], [5.979, 4.816, 6.174], [10.334, 9.829, 8.053], [5.356, 10.391, 7.343], [4.13, 4.898, 8.771], [1.809, 9.721, 6.43], [3.366, 6.592, 13.488], [4.452, 3.842, 11.449], [3.577, 0.885, 5.638], [9.514, 0.995, 10.033], [5.297, 5.192, 11.734], [9.678, 7.317, 11.333], [8.545, 7.534, 8.023], [7.28, 5.409, 22.25], [8.989, 4.36, 17.086], [2.028, 6.528, 22.546], [2.163, 9.012, 19.586], [8.691, 5.1, 14.316], [9.03, 1.276, 22.548], [8.645, 10.382, 17.025], [7.278, 7.935, 22.058], [5.264, 7.706, 16.976], [3.778, 3.944, 23.646], [3.77, 2.688, 22.063], [5.528, 7.9, 24.009], [2.028, 1.279, 22.548], [9.008, 6.683, 20.434], [5.53, 6.526, 22.541], [3.778, 9.193, 23.644], [2.031, 5.094, 24.076], [9.267, 1.737, 15.451], [7.457, 7.656, 15.236], [0.275, 7.934, 22.06], [7.318, 7.851, 19.926], [0.057, 0.425, 16.456], [3.715, 2.554, 20.031], [5.532, 5.092, 24.07], [0.276, 2.685, 22.065], [4.515, 5.184, 16.049], [7.363, 1.237, 16.025], [5.529, 1.277, 22.546], [9.029, 2.649, 24.018], [2.026, 7.901, 24.016], [5.528, -0.159, 24.073], [2.03, -0.157, 24.074], [3.778, 0.162, 22.254], [7.278, 2.685, 22.062], [5.116, 3.857, 18.882], [8.904, 5.279, 18.794], [8.332, 0.224, 18.955], [0.371, 2.344, 19.876], [3.537, 7.706, 19.957], [4.08, 1.986, 14.8], [9.109, 1.437, 20.422], [0.278, 9.19, 23.645], [7.279, 9.189, 23.643], [9.029, -0.161, 24.075], [1.936, 6.576, 20.421], [6.736, 9.614, 19.33], [3.518, 6.267, 18.506], [2.853, 5.729, 15.174], [9.206, 9.114, 19.746], [7.279, 0.16, 22.256], [1.655, 5.282, 18.519], [5.308, 5.872, 17.68], [9.028, 7.898, 24.012], [0.369, 8.082, 19.702], [0.047, 1.256, 18.278], [7.28, 3.943, 23.643], [5.564, 1.707, 20.284], [9.028, 5.092, 24.072], [2.361, 3.488, 19.054], [0.279, 3.941, 23.649], [2.131, 1.396, 20.452], [5.528, 2.652, 24.014], [7.873, 2.018, 11.73], [0.279, 0.158, 22.255], [0.281, 5.407, 22.256], [2.027, 2.652, 24.02], [9.031, 6.526, 22.543], [3.77, 7.937, 22.06], [7.79, 3.951, 19.751], [3.778, 5.411, 22.255], [7.16, 1.811, 18.056], [0.105, 6.607, 18.401], [8.675, 6.828, 14.317], [0.67, 9.577, 14.911], [6.168, 10.185, 16.068], [5.246, 2.734, 12.349], [6.479, 3.003, 15.393], [1.876, 1.619, 13.0], [2.158, 7.456, 15.901], [8.677, 7.167, 12.614], [10.182, 7.131, 15.235], [6.821, 1.05, 13.887], [4.991, 8.539, 14.191], [1.406, 1.844, 15.787], [10.139, 3.888, 15.364], [5.597, 2.4, 14.022], [2.426, 2.363, 14.459], [1.956, 4.067, 14.332], [7.231, 6.442, 18.392], [0.862, 10.016, 12.554], [5.968, 8.536, 15.606], [6.548, 2.889, 19.313], [1.562, 2.775, 11.295], [5.476, 7.028, 20.352], [8.904, 8.399, 10.369], [1.436, 4.918, 16.64]]}, "run_times": ["melt and quench of 2 cells with the learned potential PET-MAD, 64 runs (168 atoms): 2,076 to 5,942 s each on 4 vCPUs (AMD EPYC, Intel Xeon).", "r²SCAN relaxation, 127 runs (168 atoms): 163 to 1,431 s each on 16 vCPUs (AMD EPYC, Intel Xeon).", "HSE06 single point, 4 runs (168 atoms): 518 to 877 s each on 16 vCPUs (AMD EPYC, Intel Xeon)."]}